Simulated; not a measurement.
{"formula": "Na2MgGeCl6", "space_group": "R3", "property": "band gap", "method": {"name": "HSE06, without phonons or spin–orbit coupling, but for the values that name the coupling", "program": "dft"}, "notes": ["HSE06's band edges were sought on its k-mesh, at points where the ground state's bands lie at or near their edges, and where its own levels pointed to a narrower gap. So a place that symmetry doesn't fix is usually taken from those bands, and is only rough.", "Coordinates of k are in the reciprocal axes of the conventional cell."], "values": {"band_gap_eV": 4.69, "gap_type": "indirect", "valence_top_at": "near k = (0, 0.22, 1.44)", "conduction_bottom_at": "zone-boundary point k = (0.5, 0, 0.5)", "least_direct_gap_eV": 4.84, "least_direct_gap_at": "zone-boundary point k = (0, 0, 1.5)", "band_gap_with_spin_orbit_eV": 4.68}, "structure": {"cell": {"a": 6.76, "c": 18.026}, "sites": [["Na", "3a", 0, 0, 0], ["Na", "3a", 0, 0, 0.4933], ["Mg", "3a", 0, 0, 0.6981], ["Ge", "3a", 0, 0, 0.2011], ["Cl", "9b", 0.0035, 0.3749, 0.4351], ["Cl", "9b", 0.0524, 0.6991, 0.2738]], "relaxed_in": "r²SCAN", "starting_structure": "a calculated one from the Alexandria database"}, "ground_state": {"method": "r²SCAN", "program": "dft", "energy_above_hull_meV_per_atom": 50, "band_gap_eV": 4.1, "magnetic_order": "none"}, "notes_on_the_results": {"notes": ["The gap with spin–orbit coupling is HSE06's, less the 0.01 eV that the coupling takes from the gap in r²SCAN on this structure."], "on_the_method": {"known_error": "In our tests on ten ionic halides to which it gave 4 to 6 eV, HSE06 was 1.1 to 2.6 eV narrower than the measured band gap."}}, "run_times": {"this_property": ["HSE06 single point with band energies (10 atoms, 25 k-points, bands at 4 k-points): 15 s on 16 vCPUs (Intel Xeon).", "r²SCAN+SOC single point with band energies (10 atoms, 50 k-points, with a search for the band edges over many further k-points): 10 s on 16 vCPUs (AMD EPYC).", "Together these used 6.7 vCPU-minutes.", "Of these, the runs added for a study of the band edges with spin–orbit coupling (methods run: r²SCAN+SOC) used 2.7 vCPU-minutes.", "A calculation may also rest on runs that weren't added for it."]}}